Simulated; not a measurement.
{"kind": "a ferroelectric domain wall's energy and its barrier to moving", "material": "GaN", "phase": "wurtzite (P6₃mc), whose non-polar parent has flat hexagonal layers. That phase is assumed, and needn't be the stable one, nor switch in practice", "condition": "on its own relaxed lattice", "wall": "180° wall on (21-30), an IDB* with a kink every 2½ cells, whose step moves those kinks", "method": "Plane-wave PAW DFT at 0 K, with no applied field and no zero-point energy, in our DFT code, whose builds are named with the runs below. The main method is r²SCAN+rVV10, on whose forces the structures were relaxed. The periodic cell has 108 sites and two walls, and is 28 Å long. Its first two vectors are the single domain's, and its third was free. The two domains were joined at a plane and relaxed, from 3 starts. The learned potential PET-MAD then relaxed 15 shaken or shifted copies of one wall, and found no other low form that passed our tests. The step is a climbing elastic band of 7 images, on which one wall moves by 1.04 Å to its next like place, everywhere at once. PET-MAD relaxed 4 starting paths, and DFT 1 of them, with steps that the potential proposed. All that was done again in r²SCAN and PBEsol, each from its own relaxed crystal. The values in LDA and HSE06 are single points on the main method's structures, stretched to each one's own lattice, which tend to agree better than separate relaxations would. Our DFT code's energies are on a 4×3×1 k-mesh through Γ, where the relaxations had it shifted, at a cutoff of 540 eV (510 in HSE06). Its search for lower electronic states was on for each of those points, which were closed shells, without spin. A real wall moves far more easily, by small nuclei and with the help of heat.", "numerical_checks": "In a few early wurtzites and PbTiO₃, VASP's wall energies and barriers on the same structures lay within 3% of these. In 19 walls a search three times as wide changed no energy by over 0.1%, and lowered no barrier by over 3.4 mJ/m² (7%). In short cells of 17 wurtzites and PbTiO₃ the RPA's wall energies lay 3 to 14% over r²SCAN's, and its barriers within 9%. In AgI, CuI and CuBr its energies were 25 to 290% higher, and its barriers up to 41%. In nine fluorites its energies lay within 3%, but for the Pbca wall's, which were about 10 mJ/m² (35 to 71%) lower, and its barriers were up to 54% higher. In longer cells GaN's values moved by under 1%, and the energy and barrier of PbTiO₃'s 90° wall by 1.5 and 11%.", "series": ["Domain walls in GaN, on its own relaxed lattice, changing the wall", "The 180° wall on (21-30), an IDB* with a kink every 2½ cells, whose step moves those kinks, in bulk GaN that is strained across its polar axis, changing the biaxial strain", "The 180° wall on (21-30), an IDB* with a kink every 2½ cells, whose step moves those kinks, in crystals of the wurtzite family on their own lattices, changing the crystal"], "lab_check": "No measured barrier or binding energy was found, nor any directly measured wall energy, so those are unchecked. The main method met five of six marks on walls' structure and gap, which were set beforehand. At GaN's (10-10) wall one domain's Ga layers lie 7.5 pm along c from the other's N layers, against a measured 8 ± 1 (7% less), and the wall expands by 4.7 pm, against 0 ± 4, which is the miss (1.7% of the planes' spacing; Labat et al., doi:10.1021/acsnano.5b03857). That plane is lower than (11-20), as is seen. The gap there is unchanged within 0.4%, where luminescence suggests a fall of 0.55% (arXiv:1607.04036). That met its mark only barely, so small changes of a gap shouldn't be trusted. In GaN with 31% Sc, the steps between facing columns are 2% larger for the metals, and 15% smaller for N, than those imaged in a film that its authors modelled at that share (arXiv:2312.08645).", "wall_energy_mJ_per_m2": {"r²SCAN+rVV10": 389.9, "r²SCAN": 366.6, "PBEsol": 363.6, "LDA": 396.6, "HSE06": 354.4}, "barrier_to_one_step_mJ_per_m2": {"r²SCAN+rVV10": 209.3, "r²SCAN": 207.9, "PBEsol": 200.5, "LDA": 213.5, "HSE06": 208.5}, "agreement": "The methods agree on the sign of the wall's energy, and span 11% of the largest value. The methods agree on the sign of the barrier, and span 6% of the largest value.", "frame": "The wall lies in the xy plane, with the domain A above it and B below, and a step moves it upwards, so that B grows. From the non-polar parent, A's cations are shifted against its anions towards +x, and B's towards −x, and at a 90° wall both towards +z as well. A row is a line of atoms along x.", "in_r²SCAN+rVV10": {"single_domain": {"lattice_Å": {"a": 3.177, "c": 5.174}, "change_of_polarisation_as_the_wall_passes_by_Berry_phases_µC_per_cm2": 268.4}, "expansion_across_the_wall_pm": 5, "offset_of_A's_cation_lattice_from_B's_along_x_and_y_pm": [72, 0], "rows_across_the_wall": {"columns": "element, height above the wall (Å), shift along x (Å) from the middle of its three anions in the basal plane and the two along c", "rows": ["Ga -6.6 -0.638", "Ga -5.9 -0.638", "Ga -5.5 -0.638", "Ga -4.9 -0.636", "Ga -4.5 -0.641", "Ga -3.8 -0.639", "Ga -3.5 -0.642", "Ga -2.8 -0.639", "Ga -2.4 -0.642", "Ga -1.7 -0.639", "Ga -1.4 -0.506", "Ga -0.7 -0.504", "Ga -0.3 -0.506", "Ga 0.3 0.506", "Ga 0.7 0.504", "Ga 1.4 0.506", "Ga 1.7 0.639", "Ga 2.4 0.642", "Ga 2.8 0.639", "Ga 3.5 0.642", "Ga 3.8 0.639", "Ga 4.5 0.641", "Ga 4.9 0.636", "Ga 5.5 0.638", "Ga 5.9 0.638", "Ga 6.6 0.638", "Ga 6.9 0.638"]}, "bonds_and_charges": {"about": "An ion's neighbours are the counter-ions within 1.27 times the mean of its three shortest bonds.", "in_a_domain": {"Ga": {"ions_by_number_of_neighbours": {"4": 2}, "shortest_mean_longest_bond_Å": [1.942, 1.944, 1.949], "least_and_most_Bader_charge": [1.67, 1.67]}, "N": {"least_and_most_Bader_charge": [-1.67, -1.67]}}, "within_2.9_Å_of_the_wall": {"Ga": {"ions_by_number_of_neighbours": {"4": 12}, "shortest_mean_longest_bond_Å": [1.905, 1.938, 1.98], "least_and_most_Bader_charge": [1.67, 1.68]}, "N": {"least_and_most_Bader_charge": [-1.68, -1.67]}}, "the_same_at_the_top_of_the_step": {"Ga": {"ions_by_number_of_neighbours": {"3": 1, "4": 10}, "shortest_mean_longest_bond_Å": [1.885, 1.935, 2.044], "least_and_most_Bader_charge": [1.65, 1.69]}, "N": {"least_and_most_Bader_charge": [-1.7, -1.67]}}}, "step": {"wall's_area_in_the_cell_Å2": 43.5, "images'_energies_meV": [0, 293, 568, 490, 568, 394, 123, 8, 0], "share_of_the_step's_dipole_by_formal_charges": [0.0, 0.15, 0.34, 0.48, 0.66, 0.81, 0.91, 0.98, 1.0], "furthest_move": "Ga, by 0.68 Å", "order": "The cell's 2 moving rows go one after another.", "field_that_would_tilt_every_image_below_the_start_to_first_order_MV_per_cm": 26.0}}, "in_r²SCAN": {"lattice_Å": {"a": 3.184, "c": 5.185}, "change_of_polarisation_as_the_wall_passes_by_Berry_phases_µC_per_cm2": 267.2}, "in_PBEsol": {"lattice_Å": {"a": 3.183, "c": 5.185}, "change_of_polarisation_as_the_wall_passes_by_Berry_phases_µC_per_cm2": 267.6}, "band_edges": {"about": "On the k-mesh, with the potentials lined up in the middles of the domains.", "r²SCAN+rVV10": {"gap_of_a_single_domain_eV": 2.369, "gap_of_the_cell_with_walls_eV": 2.382, "shifts_of_its_valence_and_conduction_edges_eV": [0.02, 0.03]}, "HSE06": {"gap_of_a_single_domain_eV": 3.221, "gap_of_the_cell_with_walls_eV": 3.229, "shifts_of_its_valence_and_conduction_edges_eV": [0.02, 0.03]}}, "structure_in_r²SCAN+rVV10": {"about": "The atoms within 5.5 Å of the plane where the domains were joined, in Å.", "cell": [[5.174, 0.0, 0.0], [0.0, 8.405, 0.0], [0.0, 2.999, 28.184]], "atoms": ["Ga -0.437 0.000 -4.875", "N 2.787 0.000 -4.876", "Ga 2.147 1.802 -4.537", "N 0.199 1.803 -4.532", "Ga -0.439 5.405 -3.841", "N 2.786 5.401 -3.840", "Ga 2.146 7.200 -3.496", "N 0.198 7.203 -3.489", "Ga -0.439 2.402 -2.794", "N 2.791 2.407 -2.804", "Ga 2.146 4.200 -2.449", "N 0.203 4.199 -2.455", "Ga -0.440 7.812 -1.748", "N 2.795 7.803 -1.760", "Ga 2.168 1.188 -1.452", "N 0.188 1.193 -1.441", "Ga -0.419 4.836 -0.744", "N 2.779 4.818 -0.742", "Ga 2.168 6.589 -0.398", "N 0.193 6.606 -0.390", "Ga 0.258 1.816 0.400", "N 2.233 1.799 0.393", "Ga 2.845 3.569 0.746", "N -0.353 3.587 0.744", "Ga 0.258 7.217 1.454", "N 2.238 7.212 1.443", "Ga 2.867 0.593 1.751", "N -0.368 0.602 1.763", "Ga 0.281 4.205 2.451", "N 2.223 4.206 2.457", "Ga 2.866 6.003 2.797", "N -0.365 5.998 2.806", "Ga 0.281 1.205 3.498", "N 2.228 1.202 3.492", "Ga 2.866 3.000 3.842", "N -0.360 3.004 3.841", "Ga 0.280 6.603 4.539", "N 2.227 6.602 4.535", "Ga 2.864 8.405 4.877", "N -0.360 8.405 4.879"]}, "run_times": ["r²SCAN+rVV10 relaxation of the unit cell in our DFT code, with starts or steps proposed by the learned potential PET-MAD, and its Berry phases (4 atoms): 25 s on 8 vCPUs (AMD EPYC).", "r²SCAN+rVV10 relaxations and elastic bands of a clean wall in our DFT code, with starts or steps proposed by the learned potential PET-MAD (108 atoms): 1,706 s on 8 vCPUs (AMD EPYC).", "r²SCAN+rVV10 single points in our DFT code, with a search for lower electronic states (108 atoms): 219 s on 8 vCPUs (AMD EPYC).", "LDA relaxation of the unit cell in our DFT code, with starts or steps proposed by the learned potential PET-MAD, and its Berry phases (4 atoms): 28 s on 8 vCPUs (AMD EPYC).", "LDA single points in our DFT code, with a search for lower electronic states (108 atoms): 107 s on 8 vCPUs (AMD EPYC).", "HSE06 relaxation of the unit cell in our DFT code, with starts or steps proposed by the learned potential PET-MAD (4 atoms): 28 s on 8 vCPUs (AMD EPYC).", "HSE06 single points in our DFT code, with a search for lower electronic states (108 atoms): 65 s on one H200.", "r²SCAN relaxation of the unit cell in our DFT code, with starts or steps proposed by the learned potential PET-MAD, and its Berry phases (4 atoms): 25 s on 8 vCPUs (AMD EPYC).", "r²SCAN relaxations and elastic bands of a clean wall in our DFT code, with starts or steps proposed by the learned potential PET-MAD (108 atoms): 1,327 s on 8 vCPUs (AMD EPYC).", "r²SCAN single points in our DFT code, with a search for lower electronic states (108 atoms): 146 s on 8 vCPUs (AMD EPYC).", "PBEsol relaxation of the unit cell in our DFT code, with starts or steps proposed by the learned potential PET-MAD, and its Berry phases (4 atoms): 22 s on 8 vCPUs (AMD EPYC).", "PBEsol relaxations and elastic bands of a clean wall in our DFT code, with starts or steps proposed by the learned potential PET-MAD (108 atoms): 1,221 s on 8 vCPUs (AMD EPYC).", "PBEsol single points in our DFT code, with a search for lower electronic states (108 atoms): 126 s on 8 vCPUs (AMD EPYC)."]}